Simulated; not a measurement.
{"material": "amorphous Si₀.₇Y₀.₃O₁.₈₅ on InAlAs₂", "family": "amorphous insulators on silicon, germanium and other cubic channels", "design": {"channel": "InAlAs2", "host": "Si", "guest": "Y", "share": 0.3, "nitrogen": 0}, "what": "one periodic stack of amorphous Si₀.₇Y₀.₃O₁.₈₅ and InAlAs₂(001), with two interfaces", "formula": "Al24In24Y16As40O110Si37", "method": "A stack is periodic, with two abrupt interfaces on InAlAs₂(001), and has no native oxide, interlayer, hydrogen or fixed charge. Both of the channel's faces end in Al and In. The insulator has just enough extra anions to take the electrons of the faces' cut bonds. The channel is an unstrained, ordered cell of eight atoms, and not a random alloy. The insulator was melted and quenched between the faces by the learned potential PET-MAD, with every mass set to 25 u, under restraints that keep the channel whole, its back bonds free of anions, the anions apart and the film unpolarised. Then r²SCAN relaxed it for up to about eight steps at one k-point, with the channel's inner planes held, and lined up the two sides by the potentials at their atoms. The insulator's edges are medians over 6 cells of the glass alone, which PET-MAD quenched and r²SCAN relaxed. They are from PBE0 with 1/ε∞ of exact exchange, in one snapshot of PET-MAD's zero-point and 300 K vibrations. The channel's edges are HSE06's at r²SCAN's lattice, with the valence edge raised as spin–orbit coupling raises r²SCAN's. The code is our DFT code, but for the channel's lattice and spin–orbit shift and the glass's ε∞, which are VASP's.", "check_against_measurements": {"summary": "This method failed its check, against internal photoemission from one group on 12 channels and photoemission from seven groups on silicon. Between channels, a change in the insulator's conduction edge over the channel's valence edge was 0.68 eV off (root mean square), where 0.5 was allowed and predicting no change gives 0.70. A change of insulator was 0.69 eV off for electrons, against 0.64, and 0.87 for holes, against 0.92. Without silica, both were about twice as far off as predicting no change. Against internal photoemission, the conduction edges of insulators other than silica lay 0.5 eV too low on silicon, on average, and 0.5 eV too high on germanium. Barriers for holes were 0.7 eV too high on average, and Al₂O₃'s and HfO₂'s on silicon 0.9 to 2.3 eV too high. Nine of the alloy channels weren't compared, SiGe among them. The channel's gap, which the barrier for electrons subtracts, is unchecked, as are the density, the permittivity and the bonds.", "properties": {}}, "caveats": ["The potential feels no long-range field, and it sets where the ions near the interface end up, and so the interface's dipole. Melting eight pairs again in r²SCAN moved their mean barriers by up to 0.7 eV, and the standard errors leave that out.", "A stack has a gap if r²SCAN gives it over 0.3 eV at its one k-point. The others are averaged in, and the mean is unsound if they are the majority.", "By our own rule, a cell is partly crystallised if its cations' strongest Bragg peak is over half a perfect crystal's. Glassy ones have 0.15 to 0.4 of it, and some lie between.", "The hybrid's gaps of these glasses can miss those of real films by about 2 eV either way. Silica's is 9.9 eV against a measured 8.9 (Afanas'ev and Stesmans, 2000)."], "this_stack": {"electron_barrier_ev": 3.191, "hole_barrier_ev": 3.258, "r2scan_gap_at_one_k_point_ev": 1.743}, "mean_of_all_stacks": {"electron_barrier_ev": 2.525, "hole_barrier_ev": 3.926, "percent_with_a_gap": 100.0}, "partly_crystallised": false, "strongest_bragg_peak_of_the_cations": 0.179, "mean_atom_of_the_channel_faces": {"bonds_to_insulator_anions": 2.0, "bonds_to_insulator_cations": 0.062, "bonds_along_the_face": 0.0, "share_with_under_four_bonds": 0.062}, "largest_force_left_ev_angstrom": 0.101, "quench_ps": 13.8, "structure_from_learned_potential": {"lattice_angstrom": [[11.771, 0.0, 0.0], [0.0, 11.771, 0.0], [0.0, 0.0, 33.965]], "sites_fractional": [["Al", 0.9905, 0.9818, 0.4342], ["In", 0.254, 0.2614, 0.423], ["Al", 0.9901, 0.5041, 0.4355], ["In", 0.2508, 0.7396, 0.4343], ["Al", 0.466, 0.989, 0.4259], ["In", 0.7869, 0.2653, 0.4322], ["Al", 0.4941, 0.4563, 0.4344], ["In", 0.7797, 0.7776, 0.4404], ["As", 0.1039, 0.3827, 0.3895], ["As", 0.3814, 0.1261, 0.3823], ["As", 0.1105, 0.8601, 0.3904], ["As", 0.3971, 0.615, 0.3954], ["As", 0.6278, 0.3661, 0.3881], ["As", 0.8959, 0.1218, 0.3893], ["As", 0.6161, 0.8731, 0.3951], ["As", 0.8825, 0.6339, 0.3913], ["Al", 0.0001, 0.2505, 0.3457], ["In", 0.2413, 0.9899, 0.346], ["Al", 0.9969, 0.7459, 0.3459], ["In", 0.2525, 0.5033, 0.3479], ["Al", 0.506, 0.2522, 0.3447], ["In", 0.7473, 0.0011, 0.3485], ["Al", 0.5029, 0.7496, 0.349], ["In", 0.7528, 0.5045, 0.3471], ["As", 0.1142, 0.125, 0.3032], ["As", 0.3858, 0.375, 0.3032], ["As", 0.1142, 0.625, 0.3032], ["As", 0.3858, 0.875, 0.3032], ["As", 0.6142, 0.125, 0.3032], ["As", 0.8858, 0.375, 0.3032], ["As", 0.6142, 0.625, 0.3032], ["As", 0.8858, 0.875, 0.3032], ["Al", 0.0, 0.0, 0.2599], ["In", 0.25, 0.25, 0.2599], ["Al", 0.0, 0.5, 0.2599], ["In", 0.25, 0.75, 0.2599], ["Al", 0.5, 0.0, 0.2599], ["In", 0.75, 0.25, 0.2599], ["Al", 0.5, 0.5, 0.2599], ["In", 0.75, 0.75, 0.2599], ["As", 0.1142, 0.375, 0.2166], ["As", 0.3858, 0.125, 0.2166], ["As", 0.1142, 0.875, 0.2166], ["As", 0.3858, 0.625, 0.2166], ["As", 0.6142, 0.375, 0.2166], ["As", 0.8858, 0.125, 0.2166], ["As", 0.6142, 0.875, 0.2166], ["As", 0.8858, 0.625, 0.2166], ["Al", 0.0, 0.25, 0.1733], ["In", 0.25, 0.0, 0.1733], ["Al", 0.0, 0.75, 0.1733], ["In", 0.25, 0.5, 0.1733], ["Al", 0.5, 0.25, 0.1733], ["In", 0.75, 0.0, 0.1733], ["Al", 0.5, 0.75, 0.1733], ["In", 0.75, 0.5, 0.1733], ["As", 0.1142, 0.125, 0.13], ["As", 0.3858, 0.375, 0.13], ["As", 0.1142, 0.625, 0.13], ["As", 0.3858, 0.875, 0.13], ["As", 0.6142, 0.125, 0.13], ["As", 0.8858, 0.375, 0.13], ["As", 0.6142, 0.625, 0.13], ["As", 0.8858, 0.875, 0.13], ["Al", 0.0047, 0.994, 0.0893], ["In", 0.2532, 0.2525, 0.0842], ["Al", 0.0027, 0.4997, 0.0867], ["In", 0.2509, 0.7508, 0.0851], ["Al", 0.492, 0.0079, 0.0874], ["In", 0.7521, 0.2499, 0.0861], ["Al", 0.5048, 0.4949, 0.0857], ["In", 0.756, 0.7433, 0.0857], ["As", 0.1107, 0.375, 0.0408], ["As", 0.3927, 0.1308, 0.0371], ["As", 0.1066, 0.8733, 0.0453], ["As", 0.3839, 0.614, 0.0436], ["As", 0.6271, 0.38, 0.0408], ["As", 0.9004, 0.1216, 0.0461], ["As", 0.6081, 0.8776, 0.0493], ["As", 0.9033, 0.6288, 0.0418], ["Al", 0.0037, 0.2414, 0.9968], ["In", 0.2082, 0.0339, 0.007], ["Al", 0.027, 0.7303, 0.9869], ["In", 0.2531, 0.4881, 0.9965], ["Al", 0.5411, 0.2365, 0.9953], ["In", 0.7342, 0.0201, 0.0126], ["Al", 0.4864, 0.7603, 0.0065], ["In", 0.8063, 0.4714, 0.0004], ["O", 0.6149, 0.0732, 0.6072], ["Y", 0.5783, 0.8614, 0.7197], ["O", 0.0316, 0.6757, 0.5366], ["O", 0.5828, 0.2693, 0.5436], ["Si", 0.7274, 0.019, 0.5856], ["Si", 0.1567, 0.8285, 0.8011], ["O", 0.1879, 0.1553, 0.8132], ["O", 0.8379, 0.8666, 0.6935], ["Si", 0.5546, 0.1187, 0.7812], ["O", 0.4599, 0.046, 0.4766], ["O", 0.3893, 0.5911, 0.6118], ["O", 0.9368, 0.8401, 0.9727], ["O", 0.677, 0.6558, 0.9091], ["O", 0.6627, 0.1531, 0.9819], ["Y", 0.7395, 0.4965, 0.4904], ["O", 0.0913, 0.1641, 0.5273], ["O", 0.9665, 0.1166, 0.7865], ["Y", 0.2945, 0.6284, 0.6646], ["O", 0.0762, 0.6386, 0.8875], ["O", 0.2487, 0.9975, 0.5081], ["O", 0.3195, 0.7683, 0.9137], ["O", 0.0943, 0.0619, 0.4564], ["Y", 0.9572, 0.013, 0.6711], ["Si", 0.8774, 0.8811, 0.9334], ["Si", 0.235, 0.874, 0.693], ["O", 0.3447, 0.3507, 0.777], ["Y", 0.6532, 0.7202, 0.5486], ["O", 0.5666, 0.4526, 0.4789], ["Si", 0.9755, 0.193, 0.7451], ["O", 0.2886, 0.7931, 0.7949], ["O", 0.5454, 0.2902, 0.9453], ["Si", 0.5291, 0.9996, 0.6337], ["O", 0.69, 0.2405, 0.8743], ["O", 0.1982, 0.52, 0.9359], ["O", 0.1682, 0.7446, 0.97], ["O", 0.7212, 0.4587, 0.9443], ["Y", 0.2861, 0.2802, 0.8413], ["O", 0.3077, 0.4819, 0.8316], ["O", 0.1075, 0.9118, 0.6912], ["O", 0.3967, 0.9186, 0.8597], ["O", 0.3677, 0.1863, 0.7242], ["O", 0.1436, 0.2752, 0.8854], ["O", 0.9658, 0.4547, 0.6687], ["Si", 0.6372, 0.5252, 0.9133], ["O", 0.2301, 0.9556, 0.9483], ["Si", 0.9998, 0.5817, 0.6592], ["O", 0.8765, 0.4201, 0.4531], ["O", 0.7253, 0.6805, 0.4887], ["O", 0.3716, 0.3477, 0.5353], ["O", 0.4601, 0.6469, 0.5383], ["O", 0.2184, 0.9934, 0.6003], ["O", 0.1067, 0.1572, 0.9719], ["O", 0.5368, 0.8331, 0.9101], ["Si", 0.3551, 0.7339, 0.5349], ["O", 0.9359, 0.8206, 0.8954], ["O", 0.8026, 0.4142, 0.8012], ["Si", 0.2707, 0.8238, 0.9554], ["O", 0.16, 0.4907, 0.5315], ["O", 0.8081, 0.0541, 0.8608], ["O", 0.8881, 0.9021, 0.4554], ["Si", 0.519, 0.5961, 0.6315], ["O", 0.689, 0.8925, 0.5704], ["O", 0.1073, 0.145, 0.7386], ["O", 0.0877, 0.7325, 0.7766], ["O", 0.7174, 0.4406, 0.7109], ["O", 0.4711, 0.085, 0.6653], ["O", 0.6822, 0.5144, 0.5535], ["Si", 0.7067, 0.2255, 0.5296], ["Si", 0.3038, 0.8893, 0.6057], ["O", 0.0818, 0.5878, 0.4652], ["O", 0.8985, 0.1698, 0.7065], ["Si", 0.9355, 0.4064, 0.7943], ["O", 0.8807, 0.7063, 0.7536], ["O", 0.5399, 0.2498, 0.7646], ["O", 0.2486, 0.1226, 0.6624], ["O", 0.3327, 0.9651, 0.7077], ["Si", 0.1635, 0.1041, 0.4946], ["Si", 0.9185, 0.0842, 0.8877], ["O", 0.5622, 0.4703, 0.622], ["O", 0.5731, 0.0169, 0.7521], ["O", 0.6943, 0.2127, 0.4815], ["Si", 0.4272, 0.8026, 0.8834], ["O", 0.7892, 0.3808, 0.6135], ["Y", 0.6458, 0.3664, 0.8208], ["Si", 0.4454, 0.3813, 0.9358], ["Si", 0.3459, 0.7227, 0.7591], ["O", 0.6382, 0.464, 0.872], ["O", 0.1179, 0.8189, 0.847], ["O", 0.0474, 0.1084, 0.6305], ["O", 0.3515, 0.8968, 0.4443], ["O", 0.2924, 0.787, 0.5736], ["O", 0.4876, 0.6303, 0.6772], ["O", 0.8332, 0.7135, 0.5784], ["O", 0.2198, 0.227, 0.5966], ["Si", 0.4416, 0.0482, 0.8574], ["O", 0.9916, 0.5294, 0.7846], ["O", 0.133, 0.9534, 0.7842], ["O", 0.3742, 0.8327, 0.9861], ["Si", 0.0164, 0.324, 0.8799], ["Si", 0.7882, 0.4323, 0.5713], ["O", 0.4149, 0.8467, 0.5148], ["O", 0.2755, 0.7585, 0.7182], ["O", 0.8854, 0.0216, 0.9299], ["Si", 0.6867, 0.1164, 0.855], ["Y", 0.7533, 0.8064, 0.6319], ["O", 0.4478, 0.1032, 0.8127], ["O", 0.3713, 0.3721, 0.9754], ["O", 0.5016, 0.5135, 0.9302], ["Si", 0.6374, 0.7674, 0.9332], ["O", 0.7565, 0.1122, 0.5513], ["O", 0.3934, 0.3534, 0.4422], ["Y", 0.4613, 0.2522, 0.4937], ["O", 0.1218, 0.6132, 0.6764], ["Si", 0.0135, 0.7459, 0.866], ["O", 0.3779, 0.3719, 0.8947], ["Si", 0.0657, 0.5483, 0.9244], ["Y", 0.1931, 0.3129, 0.5439], ["Y", 0.1799, 0.1015, 0.9114], ["O", 0.6067, 0.6912, 0.6126], ["O", 0.8962, 0.5092, 0.5551], ["O", 0.9639, 0.3268, 0.7562], ["O", 0.2782, 0.8234, 0.6486], ["O", 0.9333, 0.7012, 0.8303], ["Y", 0.5824, 0.5407, 0.7252], ["O", 0.921, 0.2262, 0.8959], ["Y", 0.4942, 0.4564, 0.563], ["Si", 0.1791, 0.1185, 0.6205], ["O", 0.0422, 0.0468, 0.8758], ["Si", 0.9428, 0.6328, 0.5711], ["O", 0.5938, 0.7226, 0.9749], ["O", 0.5162, 0.4865, 0.7907], ["O", 0.4329, 0.9364, 0.6069], ["Si", 0.378, 0.4844, 0.7906], ["O", 0.8918, 0.6672, 0.674], ["O", 0.5984, 0.9021, 0.6577], ["O", 0.4543, 0.4039, 0.7128], ["Si", 0.4269, 0.3006, 0.7403], ["O", 0.9976, 0.3553, 0.8341], ["O", 0.7418, 0.8571, 0.9362], ["O", 0.2468, 0.6918, 0.5039], ["O", 0.7929, 0.3351, 0.5354], ["O", 0.0, 0.4352, 0.9075], ["Si", 0.9716, 0.6643, 0.7858], ["O", 0.35, 0.1283, 0.8799], ["O", 0.668, 0.144, 0.8083], ["O", 0.5757, 0.0483, 0.8713], ["Si", 0.8326, 0.7369, 0.7106], ["Si", 0.1267, 0.6056, 0.511], ["O", 0.3288, 0.5844, 0.7618], ["O", 0.696, 0.7131, 0.7116], ["Y", 0.3346, 0.5635, 0.888], ["O", 0.4377, 0.6879, 0.8593], ["O", 0.8215, 0.9864, 0.6195], ["Si", 0.3642, 0.9503, 0.4895], ["O", 0.9948, 0.6017, 0.9601], ["Y", 0.7426, 0.2724, 0.9359], ["O", 0.4779, 0.7457, 0.7531], ["O", 0.8862, 0.3159, 0.9776], ["Si", 0.3531, 0.0942, 0.6897], ["Si", 0.107, 0.0886, 0.784], ["O", 0.009, 0.6132, 0.6119], ["Y", 0.8262, 0.3504, 0.6757], ["O", 0.2584, 0.2033, 0.4815]]}, "structure_after_r2scan": {"lattice_angstrom": [[11.771, 0.0, 0.0], [0.0, 11.771, 0.0], [0.0, 0.0, 33.965]], "sites_fractional": [["Al", 0.9864, 0.9793, 0.4332], ["In", 0.2513, 0.2582, 0.4221], ["Al", 0.9841, 0.5027, 0.4354], ["In", 0.2449, 0.738, 0.4334], ["Al", 0.4631, 0.9858, 0.4263], ["In", 0.7814, 0.2646, 0.4333], ["Al", 0.488, 0.4563, 0.4353], ["In", 0.7748, 0.776, 0.4402], ["As", 0.1008, 0.3812, 0.3899], ["As", 0.381, 0.124, 0.3825], ["As", 0.1077, 0.8586, 0.3899], ["As", 0.394, 0.6155, 0.3956], ["As", 0.6242, 0.3662, 0.3892], ["As", 0.8918, 0.1228, 0.3899], ["As", 0.6129, 0.8714, 0.395], ["As", 0.8788, 0.6328, 0.3913], ["Al", 0.998, 0.2492, 0.3459], ["In", 0.24, 0.9884, 0.346], ["Al", 0.9946, 0.7436, 0.3456], ["In", 0.2507, 0.5018, 0.3482], ["Al", 0.505, 0.2515, 0.345], ["In", 0.7458, 0.9997, 0.3488], ["Al", 0.5008, 0.7486, 0.3487], ["In", 0.7505, 0.502, 0.3472], ["As", 0.1142, 0.125, 0.3032], ["As", 0.3858, 0.375, 0.3032], ["As", 0.1142, 0.625, 0.3032], ["As", 0.3858, 0.875, 0.3032], ["As", 0.6142, 0.125, 0.3032], ["As", 0.8858, 0.375, 0.3032], ["As", 0.6142, 0.625, 0.3032], ["As", 0.8858, 0.875, 0.3032], ["Al", 0.0, 0.0, 0.2599], ["In", 0.25, 0.25, 0.2599], ["Al", 0.0, 0.5, 0.2599], ["In", 0.25, 0.75, 0.2599], ["Al", 0.5, 0.0, 0.2599], ["In", 0.75, 0.25, 0.2599], ["Al", 0.5, 0.5, 0.2599], ["In", 0.75, 0.75, 0.2599], ["As", 0.1142, 0.375, 0.2166], ["As", 0.3858, 0.125, 0.2166], ["As", 0.1142, 0.875, 0.2166], ["As", 0.3858, 0.625, 0.2166], ["As", 0.6142, 0.375, 0.2166], ["As", 0.8858, 0.125, 0.2166], ["As", 0.6142, 0.875, 0.2166], ["As", 0.8858, 0.625, 0.2166], ["Al", 0.0, 0.25, 0.1733], ["In", 0.25, 0.0, 0.1733], ["Al", 0.0, 0.75, 0.1733], ["In", 0.25, 0.5, 0.1733], ["Al", 0.5, 0.25, 0.1733], ["In", 0.75, 0.0, 0.1733], ["Al", 0.5, 0.75, 0.1733], ["In", 0.75, 0.5, 0.1733], ["As", 0.1142, 0.125, 0.13], ["As", 0.3858, 0.375, 0.13], ["As", 0.1142, 0.625, 0.13], ["As", 0.3858, 0.875, 0.13], ["As", 0.6142, 0.125, 0.13], ["As", 0.8858, 0.375, 0.13], ["As", 0.6142, 0.625, 0.13], ["As", 0.8858, 0.875, 0.13], ["Al", 0.003, 0.9952, 0.0887], ["In", 0.252, 0.2545, 0.0841], ["Al", 0.9996, 0.5024, 0.086], ["In", 0.2494, 0.7519, 0.0853], ["Al", 0.4912, 0.0089, 0.0872], ["In", 0.7503, 0.2517, 0.086], ["Al", 0.5028, 0.4962, 0.0851], ["In", 0.7546, 0.7447, 0.0861], ["As", 0.1085, 0.3773, 0.0405], ["As", 0.3897, 0.1319, 0.037], ["As", 0.1042, 0.8721, 0.0445], ["As", 0.3802, 0.6157, 0.0426], ["As", 0.6257, 0.3809, 0.04], ["As", 0.8972, 0.1226, 0.0458], ["As", 0.607, 0.8775, 0.0492], ["As", 0.9004, 0.634, 0.0408], ["Al", 0.0008, 0.2433, 0.9969], ["In", 0.2053, 0.0351, 0.0062], ["Al", 0.0247, 0.7371, 0.9853], ["In", 0.2463, 0.4935, 0.9949], ["Al", 0.5415, 0.233, 0.9961], ["In", 0.7355, 0.0155, 0.0116], ["Al", 0.4808, 0.7651, 0.0066], ["In", 0.8037, 0.4744, 0.9992], ["O", 0.5968, 0.0732, 0.6092], ["Y", 0.5905, 0.8698, 0.7212], ["O", 0.0202, 0.6781, 0.5357], ["O", 0.5716, 0.2705, 0.5434], ["Si", 0.7083, 0.019, 0.5868], ["Si", 0.1484, 0.8367, 0.8002], ["O", 0.1804, 0.1637, 0.8122], ["O", 0.8029, 0.8748, 0.6991], ["Si", 0.5426, 0.1308, 0.7804], ["O", 0.4579, 0.0415, 0.477], ["O", 0.3679, 0.6053, 0.6125], ["O", 0.939, 0.8496, 0.9699], ["O", 0.6758, 0.6593, 0.9101], ["O", 0.6616, 0.1507, 0.9822], ["Y", 0.7327, 0.4977, 0.4902], ["O", 0.0842, 0.159, 0.5249], ["O", 0.9579, 0.1239, 0.7868], ["Y", 0.2807, 0.6317, 0.6663], ["O", 0.0622, 0.6464, 0.8863], ["O", 0.2455, 0.9939, 0.5077], ["O", 0.3197, 0.775, 0.9132], ["O", 0.0945, 0.0556, 0.4544], ["Y", 0.936, 0.0145, 0.6717], ["Si", 0.8714, 0.8879, 0.9318], ["Si", 0.2126, 0.8789, 0.6931], ["O", 0.3297, 0.3607, 0.7758], ["Y", 0.6369, 0.722, 0.5468], ["O", 0.557, 0.4557, 0.4805], ["Si", 0.9645, 0.199, 0.7452], ["O", 0.2812, 0.8043, 0.7943], ["O", 0.5408, 0.2909, 0.947], ["Si", 0.5101, 0.9993, 0.6356], ["O", 0.6849, 0.2531, 0.8748], ["O", 0.194, 0.5287, 0.9333], ["O", 0.1658, 0.7491, 0.9684], ["O", 0.7197, 0.4584, 0.9419], ["Y", 0.2822, 0.2856, 0.8408], ["O", 0.3016, 0.4889, 0.8314], ["O", 0.0826, 0.9108, 0.6914], ["O", 0.3958, 0.9243, 0.8584], ["O", 0.3422, 0.1964, 0.7222], ["O", 0.1394, 0.2807, 0.8851], ["O", 0.9433, 0.475, 0.6727], ["Si", 0.6333, 0.5287, 0.9127], ["O", 0.2268, 0.9605, 0.9473], ["Si", 0.9835, 0.596, 0.6581], ["O", 0.8708, 0.4193, 0.4537], ["O", 0.7162, 0.6805, 0.4882], ["O", 0.3595, 0.3418, 0.5345], ["O", 0.4463, 0.6443, 0.5388], ["O", 0.198, 0.9957, 0.598], ["O", 0.1031, 0.1589, 0.9719], ["O", 0.5369, 0.8384, 0.9084], ["Si", 0.343, 0.7336, 0.5357], ["O", 0.9226, 0.8278, 0.8926], ["O", 0.799, 0.4279, 0.8035], ["Si", 0.2682, 0.8292, 0.9544], ["O", 0.1487, 0.4918, 0.5314], ["O", 0.7998, 0.0671, 0.8577], ["O", 0.8835, 0.9004, 0.4546], ["Si", 0.4993, 0.6008, 0.6295], ["O", 0.6701, 0.8934, 0.571], ["O", 0.0962, 0.1529, 0.7381], ["O", 0.0809, 0.7403, 0.7755], ["O", 0.6986, 0.4326, 0.7125], ["O", 0.4536, 0.0823, 0.6683], ["O", 0.6705, 0.5157, 0.5529], ["Si", 0.6958, 0.2261, 0.5302], ["Si", 0.2846, 0.8933, 0.6056], ["O", 0.0737, 0.5888, 0.4649], ["O", 0.8859, 0.1739, 0.7071], ["Si", 0.9304, 0.414, 0.7945], ["O", 0.876, 0.7051, 0.7512], ["O", 0.5205, 0.2559, 0.761], ["O", 0.2328, 0.1233, 0.6593], ["O", 0.3007, 0.9752, 0.7097], ["Si", 0.1596, 0.0989, 0.4931], ["Si", 0.9109, 0.0917, 0.8853], ["O", 0.5385, 0.474, 0.6192], ["O", 0.5671, 0.0249, 0.7537], ["O", 0.6863, 0.2126, 0.4823], ["Si", 0.4257, 0.8083, 0.8823], ["O", 0.7802, 0.3925, 0.6144], ["Y", 0.6388, 0.3796, 0.8195], ["Si", 0.4423, 0.3824, 0.9358], ["Si", 0.3383, 0.7364, 0.7578], ["O", 0.6239, 0.4768, 0.8701], ["O", 0.1082, 0.8257, 0.846], ["O", 0.027, 0.1065, 0.6308], ["O", 0.3493, 0.893, 0.4443], ["O", 0.2785, 0.792, 0.573], ["O", 0.4756, 0.6321, 0.6758], ["O", 0.8186, 0.7163, 0.5768], ["O", 0.1923, 0.2311, 0.5958], ["Si", 0.435, 0.0557, 0.8569], ["O", 0.9911, 0.5345, 0.784], ["O", 0.1232, 0.9615, 0.7836], ["O", 0.3689, 0.8385, 0.9863], ["Si", 0.0126, 0.3303, 0.8792], ["Si", 0.7768, 0.4364, 0.5711], ["O", 0.4102, 0.8428, 0.5154], ["O", 0.2601, 0.7657, 0.7182], ["O", 0.8746, 0.0287, 0.9272], ["Si", 0.6787, 0.1316, 0.8539], ["Y", 0.7355, 0.8035, 0.6305], ["O", 0.4373, 0.115, 0.8127], ["O", 0.3602, 0.3768, 0.9732], ["O", 0.5001, 0.5148, 0.9315], ["Si", 0.6332, 0.7714, 0.9331], ["O", 0.7403, 0.1125, 0.5531], ["O", 0.3894, 0.3512, 0.4422], ["Y", 0.4519, 0.2473, 0.4932], ["O", 0.1052, 0.6289, 0.6749], ["Si", 0.0025, 0.7528, 0.8641], ["O", 0.381, 0.3734, 0.8934], ["Si", 0.0604, 0.5559, 0.9229], ["Y", 0.1804, 0.3118, 0.5418], ["Y", 0.1716, 0.1062, 0.9107], ["O", 0.5911, 0.6926, 0.6107], ["O", 0.8821, 0.5131, 0.5524], ["O", 0.9508, 0.3325, 0.7562], ["O", 0.2578, 0.831, 0.6488], ["O", 0.924, 0.7079, 0.8279], ["Y", 0.5675, 0.5414, 0.7233], ["O", 0.9169, 0.2326, 0.8948], ["Y", 0.4839, 0.4536, 0.5596], ["Si", 0.1576, 0.119, 0.6188], ["O", 0.0344, 0.0523, 0.8741], ["Si", 0.9285, 0.6362, 0.5692], ["O", 0.585, 0.7266, 0.9741], ["O", 0.5056, 0.4916, 0.7889], ["O", 0.4133, 0.9417, 0.6079], ["Si", 0.3675, 0.4931, 0.7896], ["O", 0.879, 0.6911, 0.6703], ["O", 0.5806, 0.9005, 0.6587], ["O", 0.4312, 0.4121, 0.7107], ["Si", 0.4062, 0.3079, 0.7381], ["O", 0.9954, 0.3606, 0.8332], ["O", 0.7373, 0.8612, 0.9385], ["O", 0.2363, 0.6926, 0.5045], ["O", 0.7825, 0.3342, 0.5371], ["O", 0.9958, 0.4411, 0.9069], ["Si", 0.9668, 0.6688, 0.7842], ["O", 0.3422, 0.1319, 0.8801], ["O", 0.6539, 0.166, 0.8078], ["O", 0.5695, 0.0604, 0.87], ["Si", 0.8173, 0.7404, 0.7105], ["Si", 0.1166, 0.607, 0.5108], ["O", 0.3226, 0.5972, 0.7617], ["O", 0.6849, 0.7023, 0.7121], ["Y", 0.338, 0.5659, 0.8876], ["O", 0.435, 0.6933, 0.8583], ["O", 0.802, 0.9848, 0.6209], ["Si", 0.3611, 0.9463, 0.4895], ["O", 0.9919, 0.607, 0.9597], ["Y", 0.7403, 0.2717, 0.9368], ["O", 0.4687, 0.7632, 0.7503], ["O", 0.8843, 0.3187, 0.9775], ["Si", 0.3307, 0.098, 0.6896], ["Si", 0.0984, 0.0967, 0.7836], ["O", 0.9919, 0.6129, 0.6103], ["Y", 0.8146, 0.3559, 0.6765], ["O", 0.2544, 0.1981, 0.4803]]}, "definitions": "The barrier for holes is the channel's valence edge less the insulator's, and that for electrons is the insulator's conduction edge less the channel's. By our own rule, the glass's valence edge passes over one filled level for every 20 anions, which in oxides usually puts it 0.2 to 0.7 eV under the highest, and with nitrogen can put it further. Its conduction edge passes over up to as many empty levels that are spread over fewer than ten atoms.", "run_times": ["r²SCAN and HSE06 on the channel's crystal in our DFT code (8 atoms): 322 s on 16 vCPUs (Intel Xeon).", "melt, quench and vibrations of the glass with PET-MAD, 6 runs (114 atoms): 1,018 to 1,078 s each on 4 vCPUs (Intel Xeon).", "r²SCAN relaxation of the glass in our DFT code, 6 runs (114 atoms): 362 to 572 s each on 16 vCPUs (AMD EPYC, Intel Xeon).", "levels of the glass in our DFT code, once with HSE06 and twice with dielectric-dependent PBE0, 6 runs (114 atoms): 192 to 746 s each on 16 vCPUs (AMD EPYC, Intel Xeon).", "melt and quench of the insulator on the channel with PET-MAD, 10 runs (251 atoms): 737 to 5,309 s each on 16 vCPUs (AMD EPYC, Intel Xeon).", "r²SCAN relaxation of the stack in our DFT code, 10 runs (251 atoms): 177 to 470 s each on 16 vCPUs (AMD EPYC, Intel Xeon)."]}